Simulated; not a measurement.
{"material": "Sr(001) on AlN(10−10) (wurtzite structure)", "family": "metal films on covalent crystals", "design": {"metal": "Sr(001)", "substrate": "AlN(10-10)"}, "interface": "Sr(001) on AlN(10−10) (wurtzite structure)", "metal_structure": "fcc", "model": "A clean film on a clean face, at 0 K. It is strained to a common cell with at least six of its atoms to a layer, and never to a smaller one or a multiple of that, even where the two lattices match, so it usually meets the face at many different sites. The work of adhesion is the work to part them, or twice the metal's surface energy if that is less. The contact angle follows from it by the Young–Dupré equation.", "method": "r²SCAN+rVV10 with PAW at 450 eV, in the DFT code. The learned potential PET-MAD searched for the face's reconstruction and the film's placing, and DFT relaxed the lowest that it found, with the ceramic's lower half held and the film's outer layers rigid. There is no dipole correction. Each material's crystal and surface energy, and an insulator's band edges, were calculated once beforehand, and aren't among this design's timed runs.", "check_against_measurements": {"summary": "This method failed its check. The work of adhesion was compared with published wetting, mostly read at second hand. Nearly all is of liquid drops, whose works were divided by 0.78, the median ratio of the liquids' measured tensions to the calculated surface energies. On 27 pairs, changes were 0.65 J/m² off, where 0.45 was allowed and predicting none gives 0.61, and the values were 0.7 J/m² too high on average, perhaps because the measured faces were oxidised. Changes of metal on one crystal were 0.44 off, against 0.70, and changes of crystal 0.92, against 0.36. The angle was not scored, and the height and the barrier are unchecked. Only six of the listed crystals were compared, and no film of Sb, Bi or a compound.", "properties": {}}, "caution": "Some of these results are doubtful; see the notes after them.", "work_of_adhesion_J_per_m2": 0.84, "work_to_part_J_per_m2": 1.45, "work_to_part_before_sides_relax_J_per_m2": 2.07, "work_to_part_by_PET_MAD_J_per_m2": 1.22, "given_back_as_sides_relax_J_per_m2": {"film": 0.26, "ceramic": 0.36}, "contact_angle_degrees": 0, "metal_surface_energy_J_per_m2": 0.42, "ceramic_surface_energy_mean_of_both_faces_J_per_m2": 2.61, "first_layer_above_highest_ceramic_atom_angstrom": 2.33, "first_layer_to_nearest_ceramic_atom": {"Sr–Al": {"least_angstrom": 3.0, "mean_angstrom": 3.18, "film_atoms": 6, "film_atoms_near_the_least": 4, "near_means_within_angstrom": 0.35}, "Sr–N": {"least_angstrom": 2.43, "mean_angstrom": 2.78, "film_atoms": 6, "film_atoms_near_the_least": 5, "near_means_within_angstrom": 0.35}}, "in_the_top_angstrom_of_a_cell_of_the_bare_face": "2 N and 2 Al", "area_angstrom2": 108.0, "film_principal_strains": [0.0135, -0.0345], "angle_as_laid_between_film_shortest_in_plane_bond_and_face_shortest_repeat_degrees": 11.3, "k_mesh": [4, 2, 1], "electron_barrier_with_HSE06_edges_eV": 2.44, "ceramic_HSE06_gap_on_its_mesh_eV": 5.63, "barrier_range_over_the_middle_atoms_eV": 0.46, "barrier_definition": "The bulk's HSE06 conduction edge, lined up on the electrostatic potential at the slab's middle atoms, less the slab's r²SCAN+rVV10 Fermi level. The range is the span of those atoms' line-ups. That span is between single sites of a thin, relaxed slab, and isn't the mean's error. In 173 test designs the innermost atoms alone moved the mean by at most about 0.25 eV.", "bulk_HSE06_and_r2SCAN_edges_seconds_on_16_CPUs": 20, "structure_relaxed_by_PET_MAD": {"cell_angstrom": [[3.103, 4.973, 0.0], [-15.515, 9.945, 0.0], [0.0, 0.0, 31.829]], "elements": ["Al", "Al", "Al", "Al", "Al", "Al", "Al", "N", "N", "N", "N", "N", "N", "N", "Al", "Al", "Al", "Al", "Al", "Al", "Al", "N", "N", "N", "N", "N", "N", "N", "Al", "Al", "Al", "Al", "Al", "Al", "Al", "N", "N", "N", "N", "N", "N", "N", "Al", "Al", "Al", "Al", "Al", "Al", "Al", "N", "N", "N", "N", "N", "N", "N", "Al", "Al", "Al", "Al", "Al", "Al", "Al", "N", "N", "N", "N", "N", "N", "N", "Al", "Al", "Al", "Al", "Al", "Al", "Al", "N", "N", "N", "N", "N", "N", "N", "Al", "Al", "Al", "Al", "Al", "Al", "Al", "N", "N", "N", "N", "N", "N", "N", "Al", "Al", "Al", "Al", "Al", "Al", "Al", "N", "N", "N", "N", "N", "N", "N", "Sr", "Sr", "Sr", "Sr", "Sr", "Sr", "Sr", "Sr", "Sr", "Sr", "Sr", "Sr", "Sr", "Sr", "Sr", "Sr", "Sr", "Sr", "Sr", "Sr", "Sr", "Sr", "Sr", "Sr"], "positions_angstrom": [[0.0, 0.127, 5.695], [-12.412, 10.072, 5.695], [-6.206, 10.072, 5.695], [-9.308, 10.072, 5.695], [-6.206, 5.099, 5.695], [0.0, 5.099, 5.695], [-3.103, 5.099, 5.695], [-12.412, 11.821, 5.5], [-9.309, 11.821, 5.5], [-6.206, 6.848, 5.5], [-9.309, 6.848, 5.5], [-3.103, 6.848, 5.5], [0.0, 1.876, 5.5], [-0.0, 6.848, 5.5], [-10.86, 12.405, 6.265], [-10.86, 7.432, 6.265], [-4.654, 7.432, 6.265], [-7.757, 7.432, 6.265], [-1.551, 7.432, 6.265], [-13.963, 12.405, 6.265], [-1.551, 2.459, 6.265], [-13.963, 9.331, 6.333], [-10.86, 9.331, 6.333], [-4.654, 9.331, 6.333], [-7.757, 9.331, 6.333], [-4.654, 4.358, 6.333], [1.552, 4.358, 6.333], [-1.551, 4.358, 6.333], [-13.963, 9.961, 8.169], [-10.86, 9.961, 8.169], [-7.757, 4.988, 8.169], [-7.757, 9.961, 8.169], [-4.654, 4.988, 8.169], [1.552, 4.988, 8.169], [-1.551, 4.988, 8.169], [-10.86, 11.846, 8.143], [-7.757, 11.846, 8.143], [-4.654, 6.874, 8.143], [-7.757, 6.874, 8.143], [-1.552, 6.874, 8.143], [-13.963, 11.846, 8.143], [-1.552, 1.901, 8.143], [-12.412, 12.428, 9.022], [-9.309, 12.428, 9.022], [-6.206, 7.455, 9.022], [-9.309, 7.456, 9.022], [-3.103, 7.455, 9.022], [-0.0, 2.483, 9.022], [-3.103, 2.483, 9.022], [-12.412, 14.326, 9.022], [-12.412, 9.353, 9.022], [-6.206, 9.353, 9.022], [-9.309, 9.353, 9.022], [-6.206, 4.38, 9.022], [0.0, 4.38, 9.022], [-3.103, 4.38, 9.022], [-12.403, 14.921, 10.826], [-12.417, 9.936, 10.84], [-6.209, 9.938, 10.814], [-9.314, 9.942, 10.825], [-6.207, 4.974, 10.822], [0.003, 4.986, 10.805], [-3.101, 4.98, 10.82], [-12.426, 11.835, 10.832], [-9.311, 11.846, 10.848], [-6.211, 6.869, 10.832], [-9.304, 6.862, 10.824], [-3.096, 6.876, 10.831], [-0.0, 1.895, 10.838], [0.015, 6.881, 10.841], [-10.887, 12.441, 11.668], [-10.832, 7.465, 11.68], [-4.654, 7.464, 11.679], [-7.762, 7.457, 11.699], [-1.543, 7.49, 11.681], [1.537, 2.491, 11.704], [-1.538, 2.514, 11.709], [-13.963, 9.362, 11.78], [-10.858, 9.356, 11.758], [-4.665, 9.358, 11.72], [-7.763, 9.352, 11.723], [-4.652, 4.404, 11.728], [1.55, 4.389, 11.708], [-1.538, 4.402, 11.713], [-13.973, 9.973, 13.634], [-10.842, 9.908, 13.59], [-4.679, 9.94, 13.515], [-7.769, 9.912, 13.515], [-4.649, 4.983, 13.548], [1.549, 5.011, 13.471], [-1.522, 5.004, 13.495], [-10.904, 11.81, 13.515], [-7.738, 11.816, 13.512], [-4.647, 6.879, 13.509], [-7.762, 6.862, 13.526], [-1.538, 6.902, 13.508], [-13.971, 11.866, 13.547], [-1.518, 1.943, 13.566], [-12.43, 12.562, 14.264], [-9.326, 12.512, 14.051], [-6.197, 7.523, 14.293], [-9.295, 7.455, 14.457], [-3.097, 7.547, 14.281], [0.03, 2.652, 14.435], [-3.105, 2.598, 14.333], [-12.456, 14.371, 14.437], [-12.403, 9.298, 14.489], [-6.217, 9.359, 14.455], [-9.292, 9.343, 14.49], [-6.221, 4.401, 14.392], [0.017, 4.506, 14.444], [-3.076, 4.436, 14.39], [-13.859, 15.359, 16.438], [-9.923, 16.954, 17.568], [-19.311, 19.747, 16.676], [-14.664, 19.947, 16.607], [-23.872, 23.611, 16.816], [-20.111, 24.383, 16.578], [-12.402, 18.705, 20.243], [-11.32, 14.566, 20.355], [-17.471, 22.087, 19.996], [-16.474, 17.849, 19.999], [-22.577, 25.51, 20.25], [-21.589, 21.387, 20.1], [-13.878, 16.292, 23.296], [-9.741, 17.121, 23.296], [-19.05, 19.608, 23.296], [-14.913, 20.436, 23.296], [-24.222, 22.923, 23.296], [-20.084, 23.751, 23.296], [-12.327, 18.779, 26.329], [-11.293, 14.635, 26.329], [-17.498, 22.094, 26.329], [-16.464, 17.95, 26.329], [-22.67, 25.409, 26.329], [-21.636, 21.265, 26.329]]}, "structure_relaxed_by_DFT": {"cell_angstrom": [[3.103, 4.973, 0.0], [-15.515, 9.945, 0.0], [0.0, 0.0, 31.829]], "elements": ["Al", "Al", "Al", "Al", "Al", "Al", "Al", "N", "N", "N", "N", "N", "N", "N", "Al", "Al", "Al", "Al", "Al", "Al", "Al", "N", "N", "N", "N", "N", "N", "N", "Al", "Al", "Al", "Al", "Al", "Al", "Al", "N", "N", "N", "N", "N", "N", "N", "Al", "Al", "Al", "Al", "Al", "Al", "Al", "N", "N", "N", "N", "N", "N", "N", "Al", "Al", "Al", "Al", "Al", "Al", "Al", "N", "N", "N", "N", "N", "N", "N", "Al", "Al", "Al", "Al", "Al", "Al", "Al", "N", "N", "N", "N", "N", "N", "N", "Al", "Al", "Al", "Al", "Al", "Al", "Al", "N", "N", "N", "N", "N", "N", "N", "Al", "Al", "Al", "Al", "Al", "Al", "Al", "N", "N", "N", "N", "N", "N", "N", "Sr", "Sr", "Sr", "Sr", "Sr", "Sr", "Sr", "Sr", "Sr", "Sr", "Sr", "Sr", "Sr", "Sr", "Sr", "Sr", "Sr", "Sr", "Sr", "Sr", "Sr", "Sr", "Sr", "Sr"], "positions_angstrom": [[0.0, 0.127, 5.695], [-12.412, 10.072, 5.695], [-6.206, 10.072, 5.695], [-9.308, 10.072, 5.695], [-6.206, 5.099, 5.695], [0.0, 5.099, 5.695], [-3.103, 5.099, 5.695], [-12.412, 11.821, 5.5], [-9.309, 11.821, 5.5], [-6.206, 6.848, 5.5], [-9.309, 6.848, 5.5], [-3.103, 6.848, 5.5], [0.0, 1.876, 5.5], [0.0, 6.848, 5.5], [-10.86, 12.405, 6.265], [-10.86, 7.432, 6.265], [-4.654, 7.432, 6.265], [-7.757, 7.432, 6.265], [-1.551, 7.432, 6.265], [-13.963, 12.405, 6.265], [-1.551, 2.459, 6.265], [-13.963, 9.331, 6.333], [-10.86, 9.331, 6.333], [-4.654, 9.331, 6.333], [-7.757, 9.331, 6.333], [-4.654, 4.358, 6.333], [1.552, 4.358, 6.333], [-1.551, 4.358, 6.333], [-13.963, 9.961, 8.169], [-10.86, 9.961, 8.169], [-7.757, 4.988, 8.169], [-7.757, 9.961, 8.169], [-4.654, 4.988, 8.169], [1.552, 4.988, 8.169], [-1.551, 4.988, 8.169], [-10.86, 11.846, 8.143], [-7.757, 11.846, 8.143], [-4.654, 6.874, 8.143], [-7.757, 6.874, 8.143], [-1.552, 6.874, 8.143], [-13.963, 11.846, 8.143], [-1.552, 1.901, 8.143], [-12.412, 12.428, 9.022], [-9.309, 12.428, 9.022], [-6.206, 7.455, 9.022], [-9.309, 7.456, 9.022], [-3.103, 7.455, 9.022], [0.0, 2.483, 9.022], [-3.103, 2.483, 9.022], [-12.412, 14.326, 9.022], [-12.412, 9.353, 9.022], [-6.206, 9.353, 9.022], [-9.309, 9.353, 9.022], [-6.206, 4.38, 9.022], [0.0, 4.38, 9.022], [-3.103, 4.38, 9.022], [-12.4, 14.92, 10.836], [-12.419, 9.939, 10.846], [-6.214, 9.936, 10.824], [-9.324, 9.939, 10.827], [-6.209, 4.971, 10.832], [0.005, 4.982, 10.815], [-3.105, 4.978, 10.827], [-12.421, 11.838, 10.817], [-9.318, 11.838, 10.827], [-6.214, 6.867, 10.819], [-9.317, 6.857, 10.822], [-3.099, 6.876, 10.82], [-0.001, 1.899, 10.831], [0.011, 6.879, 10.834], [-10.879, 12.436, 11.698], [-10.861, 7.448, 11.707], [-4.661, 7.458, 11.693], [-7.767, 7.442, 11.709], [-1.546, 7.484, 11.698], [1.55, 2.483, 11.719], [-1.54, 2.5, 11.735], [-13.965, 9.359, 11.749], [-10.862, 9.336, 11.721], [-4.665, 9.352, 11.703], [-7.772, 9.335, 11.691], [-4.654, 4.397, 11.711], [1.549, 4.385, 11.69], [-1.542, 4.39, 11.687], [-13.969, 9.938, 13.624], [-10.87, 9.877, 13.557], [-4.684, 9.916, 13.526], [-7.788, 9.88, 13.493], [-4.647, 4.957, 13.556], [1.552, 4.99, 13.474], [-1.531, 4.986, 13.476], [-10.911, 11.779, 13.48], [-7.77, 11.78, 13.513], [-4.661, 6.856, 13.49], [-7.759, 6.842, 13.516], [-1.552, 6.884, 13.497], [-13.961, 11.846, 13.53], [-1.519, 1.926, 13.576], [-12.412, 12.503, 14.36], [-9.365, 12.392, 14.256], [-6.192, 7.494, 14.353], [-9.31, 7.424, 14.421], [-3.112, 7.507, 14.298], [0.056, 2.641, 14.429], [-3.125, 2.56, 14.396], [-12.457, 14.34, 14.401], [-12.408, 9.254, 14.426], [-6.238, 9.336, 14.395], [-9.314, 9.297, 14.445], [-6.223, 4.365, 14.369], [0.008, 4.49, 14.407], [-3.067, 4.409, 14.363], [-13.705, 15.339, 16.437], [-9.931, 17.027, 17.743], [-19.082, 19.771, 16.71], [-14.396, 19.76, 16.547], [-23.79, 23.866, 16.69], [-20.046, 24.489, 16.533], [-12.389, 18.766, 20.207], [-11.288, 14.612, 20.342], [-17.416, 22.15, 19.831], [-16.437, 17.846, 19.767], [-22.504, 25.573, 20.178], [-21.532, 21.486, 19.893], [-13.85, 16.332, 23.146], [-9.713, 17.16, 23.146], [-19.022, 19.647, 23.146], [-14.885, 20.476, 23.146], [-24.194, 22.962, 23.146], [-20.056, 23.791, 23.146], [-12.299, 18.818, 26.179], [-11.265, 14.674, 26.179], [-17.47, 22.133, 26.179], [-16.436, 17.989, 26.179], [-22.642, 25.448, 26.179], [-21.608, 21.304, 26.179]]}, "work_of_adhesion_is_capped": "The calculated work to part is larger than the metal's own work of cohesion, so the work of adhesion is the latter. The work to part is the interface's, and a margin of under about 0.1 J/m² doesn't settle which would break first.", "notes_on_the_results": {"warnings": ["The first layer's atoms have moved sideways against one another by 0.7 Å in rms, so that layer has turned or rearranged under the rest of the film, and the results are for that structure. In PET-MAD this placing takes 1.22 J/m² to part, against a median of 1.22 for all 16."]}, "run_times": ["search of a film's placings with PET-MAD (136 atoms): 189 s on 16 vCPUs (AMD EPYC).", "r²SCAN+rVV10 relaxation of a slab, 5 runs (24 to 136 atoms): 29 to 385 s each on 16 vCPUs (AMD EPYC, Intel Xeon).", "r²SCAN+rVV10 levels of a slab (136 atoms): 92 s on 16 vCPUs (Intel Xeon)."]}